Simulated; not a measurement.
{"formula": "CeCu2Si2", "space_group": "I4/mmm", "property": "the thermal expansion, the Grüneisen parameter, and the volume and bulk modulus when warm", "method": {"name": "quasi-harmonic phonons, starting from the crystal as relaxed in r²SCAN", "program": "The DFT code; the learned potential PET-OMat", "settings": {"functional": "r2SCAN", "axes": false}, "run_in": "r²SCAN", "by_quantity": ["bulk modulus: r²SCAN, Reuss's bound at 300 K", "Grüneisen parameter: r²SCAN, quasi-harmonic to first order, at 300 K", "heat capacity: r²SCAN, quasi-harmonic to first order, at constant pressure, with the electrons' part, if any, at 300 K", "linear thermal expansion: r²SCAN, quasi-harmonic to first order, at 300 K; a mean over directions", "mean linear thermal expansion: r²SCAN, quasi-harmonic to first order; a mean over directions"], "in_general": "Phonons at a few wavevectors are calculated with the crystal pulled and pushed, after relaxing it in the chosen functional. Grüneisen's relation gives the expansion, at the volume of 0 K. Further anharmonicity and magnetic disorder are left out. For 50 simple crystals at 300 K, PBEsol and r²SCAN were typically 5–10% off measurement, and one time in ten a quarter off (Adachi, 2009; Corruccini and Gniewek, 1961; others). The DFT code gives the forces and stresses. Our own scripts take the compliance and the phonons by finite differences, and sum over the modes. Learned potentials, on structures that they relaxed, usually guide the choice of wavevectors and swelling.", "caveats": ["Learned potentials only chose its wavevectors and screened its stability.", "Here the full approximation takes each frequency as a straight line in the strain. In our test on seven cubic crystals, a fifth to a third of its rise over the first-order value came from that simplification.", "This first-order formula was chosen here over the full quasi-harmonic one because it matched measured expansions better, and this crystal may have been among those compared."]}, "notes": ["Thermal expansion, quasi-harmonic to first order, in the DFT code with r²SCAN. The phonons are frozen waves at 2 special wavevectors, in supercells of up to 20 atoms, with the crystal pulled and pushed by up to 0.8%. The wavevectors were chosen by the learned potential PET-OMat, which gives 13.5 × 10⁻⁶/K for the mean coefficient, on a structure that the potential relaxed and DFT didn't. In our tests such a set typically missed a denser one's mean coefficient by 1%, and one time in ten by 4%."], "values": {"mean_linear_thermal_expansion_at_300_K_by_r²SCAN_in_10⁻⁶/K": 11.7, "mean_linear_thermal_expansion_from_300_to_1000_K_by_r²SCAN_in_10⁻⁶/K": 12.3, "mean_Grüneisen_parameter_at_300_K_by_r²SCAN": 1.66, "thermal_pressure_coefficient_at_300_K_by_r²SCAN_in_MPa/K": 3.87, "Reuss_bulk_modulus_at_300_K_by_r²SCAN_in_GPa": "107.6 (and 112.9 at 0 K without vibrations)", "heat_capacity_at_constant_pressure_at_300_K_by_r²SCAN_in_J/(K·mol_of_atoms)": 23.5, "volume_at_300_K_with_vibrations_by_r²SCAN_in_Å³_per_atom": "16.61 (and 16.40 without them)", "mean_linear_thermal_expansion_at_300_K_in_the_full_quasi-harmonic_approximation_by_r²SCAN_in_10⁻⁶/K": 12.3, "share_of_the_positive_part_of_the_expansion_at_300_K_that_modes_with_a_negative_Grüneisen_parameter_cancel_by_r²SCAN_in_%": 0}, "structure": {"cell": {"a": 4.065, "c": 9.925}, "sites": [["Ce", "2a", 0, 0, 0], ["Cu", "4d", 0, 0.5, 0.25], ["Si", "4e", 0, 0, 0.3789]], "relaxed_in": "r²SCAN", "starting_structure": "a measured one from the Crystallography Open Database"}, "notes_on_the_results": {"notes": ["At 300 K the mean linear coefficient is 11.7 × 10⁻⁶/K. The mean coefficient is 7.1 at 100 K, 10.6 at 200 K, 12.1 at 400 K, 12.3 at 500 K, 12.4 at 700 K, 12.4 at 1000 K and 12.3 at 1300 K, and averages 12.3 from 300 to 1000 K. The modes and the stiffness are kept as at 0 K, so a real crystal's coefficient usually rises further when hot.", "At 300 K the coefficient is the mean Grüneisen parameter, 1.66, times the heat capacity, 2.33 J/(K cm³), over three times the bulk modulus, 110.5 GPa by Reuss's bound, all at the volume that zero-point motion gives at 0 K. The first two multiply to the thermal pressure coefficient, by which the pressure rises at fixed volume: 3.87 MPa/K. The full quasi-harmonic approximation, which lets the crystal soften as it swells, gives 12.3 × 10⁻⁶/K, which is no surer. Here the full approximation takes each frequency as a straight line in the strain. In our test on seven cubic crystals, a fifth to a third of its rise over the first-order value came from that simplification.", "The lowest third of the modes, at 104 cm⁻¹ on average and with 52% of their kinetic energy on Cu, have a Grüneisen parameter of 1.62, and add 4.0 × 10⁻⁶/K to the mean coefficient. For the middle third (169 cm⁻¹, 60% on Cu) those are 1.77 and 4.2, and for the highest (320 cm⁻¹, 91% on Si) 1.71 and 3.6. In our test, a finer set of wavevectors typically moved such a parameter by under 0.1, but by up to 0.4, and a frequency by up to 6%. The electrons add −0.1 × 10⁻⁶/K to the mean coefficient. No mode at these wavevectors has a negative Grüneisen parameter.", "Zero-point motion changes the static crystal's volume by +0.55%, and warming to 300 K by a further +0.71%, which makes 16.61 Å³ per atom. That takes the bulk modulus from the static crystal's 112.9 GPa to 107.6. The heat capacity at 300 K is 23.1 J/(K·mol of atoms) at constant volume, and 23.5 at constant pressure. Of each, 0.3 is the electrons'.", "The calculated modes' frequencies follow, in cm⁻¹ at the volume of 0 K, with each one's Grüneisen parameter under an even pressure in brackets. At q = (1/4, 0, 1/4), which stands for 50.0% of the zone: 66 (1.63), 68 (1.22), 93 (1.82), 114 (1.70), 116 (2.05), 135 (1.63), 139 (1.87), 143 (1.69), 155 (1.97), 253 (1.82), 290 (1.87), 293 (1.81), 303 (1.75), 314 (1.56), 389 (1.90). At q = (1/2, 1/4, 1/4), which stands for 50.0% of the zone: 90 (1.53), 111 (1.65), 122 (1.68), 125 (1.66), 134 (1.31), 136 (1.36), 151 (1.90), 153 (1.81), 154 (1.87), 268 (1.74), 300 (1.57), 301 (1.78), 306 (1.62), 317 (1.30), 387 (1.93). Here q is in the reciprocal axes of the conventional cell.", "In DFT the crystal is stable at the wavevectors that were calculated, near the volume that zero-point motion gives it, and hasn't been tested elsewhere. The electrons are smeared by 0.25 eV, which can hide an instability that comes from states near the Fermi level. The crystal is stable throughout the zone in the learned potential PET-OMat, on a structure that the potential relaxed and DFT didn't. Left out are defects, melting and other changes of phase, and any anharmonicity beyond the modes' shift with strain. The spins keep their order at 0 K, so what its loss does to the volume, which makes Invar and other magnets shrink, is left out too. Ce keeps one valence at every temperature here, though in some real metals that changes, and the volume with it. Where Ce's does, it adds to the expansion."], "on_the_method": {"caveats": ["The wavevectors were chosen by the learned potential PET-OMat, which gives 13.5 × 10⁻⁶/K for the mean coefficient, on a structure that the potential relaxed and DFT didn't. In our tests such a set typically missed a denser one's mean coefficient by 1%, and one time in ten by 4%.", "For the middle third (169 cm⁻¹, 60% on Cu) those are 1.77 and 4.2, and for the highest (320 cm⁻¹, 91% on Si) 1.71 and 3.6. In our test, a finer set of wavevectors typically moved such a parameter by under 0.1, but by up to 0.4, and a frequency by up to 6%."]}}, "run_times": {"this_calculation": ["The learned potential PET-OMat, relaxation, and quasi-harmonic phonons in supercells (5-atom unit cell): 27 s on 4 vCPUs (Intel Xeon).", "r²SCAN single point, 46 runs (spin-polarised): from 89 s (10 atoms, 576 k-points) to 25 min (20 atoms, 96 k-points) on 16 vCPUs, summing to 5.7 h.", "Together these used 91 vCPU-hours."]}}